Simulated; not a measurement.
{"formula": "KTcF5", "space_group": "C2/c", "property": "Bader charges", "method": {"name": "r²SCAN, with Bader's analysis of the density", "program": "our DFT code", "known_error": "In our tests on over 100 crystals, our DFT code's and VASP's mean charges of an element differed by 0.01 e in the median, and by about 0.3 e at most, in perchlorates, where our DFT code's match a calculation with all the electrons."}, "notes": ["A Bader charge is not an oxidation state: in a salt it's usually smaller, and in an alloy it also counts how the atoms share the space.", "Our own script averages the atoms' charges, and gives any maximum of the density on a bond between two like atoms of a non-metal or metalloid to those atoms.", "The remaining notes are on the crystal's structure and ground state.", "r²SCAN can choose the wrong magnetic order, or give one to a crystal that really has none."], "caution": "The crystal's structure or ground state is in some doubt; see the notes after the results.", "values": {"mean_charges_e": {"K": 0.92, "Tc": 2.44, "F": -0.67}, "mean_basin_volumes_Å3": {"K": 19.9, "Tc": 10.6, "F": 16.6}}, "structure": {"cell": {"a": 9.744, "b": 7.329, "c": 7.87, "beta": 113.1}, "sites": [["K", "4e", 0, 0.469, 0.25], ["Tc", "4a", 0, 0, 0], ["F", "4e", 0, 0.0509, 0.25], ["F", "8f", 0.0149, 0.2595, 0.9747], ["F", "8f", 0.2121, 0.0206, 0.6061]], "relaxed_in": "r²SCAN", "starting_structure": "a calculated one from the Alexandria database"}, "ground_state": {"method": "r²SCAN", "program": "our DFT code", "energy_above_hull_meV_per_atom": 18, "magnetic_order": "antiferromagnetic"}, "notes_on_the_results": {"notes": ["The basins leave out 12% of the cell, where the density is under 0.001 electrons per bohr³.", "The remaining notes are on the crystal's structure and ground state.", "Without a U, the gap in r²SCAN of a compound with moments on an open d shell can be several times too narrow."]}, "run_times": {"this_property": ["Our DFT code, r²SCAN single point with Bader charges (14 atoms, 144 k-points, spin-polarised): 18 s on 16 vCPUs (AMD EPYC)."]}}